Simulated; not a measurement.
{"formula": "V3Ni4Pt4", "space_group": "Immm", "property": "relaxed structure and formation energy", "method": {"name": "r²SCAN", "program": "dft", "known_error": "On magnetic metals in our tests, it missed measured formation enthalpies by 0.08 eV per atom and volumes by 2% on average. Its competing phases and elements may have used any of our builds. Put on one zero, their energies agreed within 0.13 meV per atom in nine of ten, but about one magnetic run in fifty ended in another state."}, "notes": ["A learned potential took the relaxation's first steps, and DFT finished it. No distortion of lower symmetry was looked for, except any that an order of spins or orbitals brings, so the crystal may be unstable against one.", "The values with spin–orbit coupling rest on a further run, with no atom moved and the spins started along c. All the others leave it out.", "The hull is built from a list of measured and predicted phases of these elements, in the same method. Most of those were relaxed by a learned potential and then loosely by DFT, which in a few left the potential's cell as it was.", "In our tests the cohesive energies of 22 transition metals missed by 0.4 eV per atom on average, and a compound carries its elements' errors in proportion.", "The states at the Fermi level are averaged over about 0.1 eV.", "A label such as V1 counts that element's sites, in the structure's order.", "The formation energy is relative to bcc V, ferromagnetic fcc Ni and fcc Pt.", "Our list of phases has no other structure of this formula, so none was compared.", "r²SCAN can give a metal moments that are too large, or that the real one lacks, and can choose the wrong order."], "caution": "Some of these results are doubtful; see the notes after them.", "values": {"formation_energy_eV_per_atom": -0.399, "energy_above_hull_meV_per_atom": 51, "cohesive_energy_eV_per_atom": 5.43, "band_gap_eV": 0.0, "states_at_fermi_level_per_eV_per_atom": 1.0, "unenhanced_sommerfeld_coefficient_mJ_per_K2_per_mol_of_atoms": 2.35, "density_g_per_cm3": 13.68, "volume_Å3_per_atom": 12.89, "magnetic_order": "ferromagnetic", "kind_of_order_is_decided_in_this_method": false, "net_moment_μB_per_formula_unit": 1.53, "formation_energy_with_spin_orbit_eV_per_atom": -0.397, "band_gap_with_spin_orbit_eV": 0.0, "states_at_fermi_level_with_spin_orbit_per_eV_per_atom": 0.98, "dimensions_of_bonding": 3, "is_polar": false, "nearest_neighbours_Å": {"Ni–Ni": 2.54, "Ni–Pt": 2.55, "V–Pt": 2.57, "V–Ni": 2.58}, "neighbours": {"V1": "8 Pt at 2.66 Å, 2 V at 2.67 Å and 2 Ni at 2.73 Å [cuboctahedron]", "V2": "5 Pt (1 at 2.57 and 4 at 2.63 Å), 5 Ni (4 at 2.58 and 1 at 2.75 Å) and 2 V at 2.67 Å [cuboctahedron]", "Ni1": "5 V (4 at 2.58 and 1 at 2.73 Å), 5 Pt (1 at 2.59 and 4 at 2.62 Å) and 2 Ni at 2.67 Å [cuboctahedron]", "Ni2": "6 Ni (4 at 2.54 and 2 at 2.67 Å), 5 Pt (1 at 2.55 and 4 at 2.65 Å) and 1 V at 2.75 Å [cuboctahedron]", "Pt1": "6 Ni (1 at 2.55, 1 at 2.59 and 4 at 2.65 Å), 4 V at 2.63 Å and 2 Pt at 2.67 Å [cuboctahedron]", "Pt2": "5 V (1 at 2.57 and 4 at 2.66 Å), 4 Ni at 2.62 Å and 3 Pt (2 at 2.67 and 1 at 2.79 Å) [cuboctahedron]"}, "lowest_mixture_of_other_formulas": [{"formula": "VNi2Pt", "space_group": "I-4m2", "share_of_atoms": 0.545, "formation_energy_eV_per_atom": -0.38, "structure_is_from": "Alexandria"}, {"formula": "VNiPt2", "space_group": "Pmmn", "share_of_atoms": 0.364, "formation_energy_eV_per_atom": -0.498, "structure_is_from": "Alexandria"}, {"formula": "VPt", "space_group": "Pmma", "share_of_atoms": 0.091, "formation_energy_eV_per_atom": -0.678, "structure_is_from": "the Materials Project"}], "energy_above_that_mixture_meV_per_atom": 51}, "structure": {"cell": {"a": 2.666, "b": 3.646, "c": 29.178}, "sites": [["V", "2a", 0, 0, 0], ["V", "4i", 0, 0, 0.3641], ["Ni", "4i", 0, 0, 0.0935], ["Ni", "4i", 0, 0, 0.2698], ["Pt", "4i", 0, 0, 0.1823], ["Pt", "4i", 0, 0, 0.4521]], "relaxed_in": "r²SCAN", "before_relaxation": {"source": "a calculated one from the Alexandria database", "space_group": "Immm", "cell": {"a": 2.684, "b": 3.7, "c": 29.301}, "sites": [["V", "2a", 0, 0, 0], ["V", "4i", 0, 0, 0.3635], ["Ni", "4i", 0, 0, 0.0934], ["Ni", "4i", 0, 0, 0.2704], ["Pt", "4i", 0, 0, 0.1824], ["Pt", "4i", 0, 0, 0.4521]]}}, "notes_on_the_results": {"notes": ["Another state ties with parallel spins, which are shown by convention.", "The magnetic order is undecided, since the lowest states are too close to rank with confidence."]}, "run_times": {"relaxation_and_ground_state": ["The learned potential PET-OMat, first guess at the structure, which DFT may not use (11 atoms): 9 s on 4 vCPUs (Intel Xeon).", "r²SCAN single point, 4 runs (11 atoms): from 20 s (320 k-points, light settings) to 54 s (320 k-points, spin-polarised, light settings) on 4 vCPUs (AMD EPYC), summing to 2.2 min.", "r²SCAN single point, 11 runs (spin-polarised): from 14 s (11 atoms, 484 k-points, light settings) to 1.8 min (22 atoms, 200 k-points, light settings) on 16 vCPUs (AMD EPYC), summing to 8.2 min.", "r²SCAN relaxation (11 atoms, 256 k-points, spin-polarised, 6 steps): 28 s on 16 vCPUs (AMD EPYC).", "r²SCAN single point, 2 runs (22 atoms, 242 k-points, spin-polarised, light settings): 3.8 to 5.0 min each on 16 vCPUs (AMD EPYC).", "r²SCAN single point with band energies (11 atoms, 640 k-points, bands at 334 k-points, spin-polarised): 88 s on 16 vCPUs (AMD EPYC).", "r²SCAN single point with density of states (11 atoms, 121 k-points, 968-point k-mesh for the density of states, spin-polarised): 22 s on 16 vCPUs (AMD EPYC).", "r²SCAN+SOC single point with density of states (11 atoms, 121 k-points, 968-point k-mesh for the density of states): 55 s on 16 vCPUs (AMD EPYC).", "Together these used 5.5 vCPU-hours."]}}